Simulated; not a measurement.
{"formula": "C2H6MgO6", "space_group": "Pbca", "property": "one free layer's structure and bands, and the energy to peel it off the crystal", "method": {"name": "r²SCAN+rVV10, with HSE06 for the gap that is marked so", "program": "dft", "known_error": "In our tests its exfoliation energies lay within the wide scatter of measurements for three crystals and 35% under the one measurement for a fourth, the gaps of 11 monolayers were on average a fifth narrower than tunnelling spectra give on a substrate (which itself narrows them), and the ionisation energies of three dichalcogenides were within 0.15 eV of the usual values on a substrate, so that with the narrow gaps their affinities came out 0.4 to 0.6 eV too large, while wide-gap BN's ionisation energy was 1.5 eV too small. Those tests were all without HSE06."}, "notes": ["Energies are for each Å² that the layer has in the crystal.", "The layers touch through hydrogen atoms and may be held by hydrogen bonds, which hold none of the crystals in our tests.", "The layer's values leave out spin–orbit coupling.", "The shortest contact between the crystal's layers is H–O.", "The layer was relaxed with about 14 Å of vacuum between its images, keeping its symmetry, and wasn't tested for distortions or unstable vibrations.", "The space group and the ground state are the bulk crystal's, as are the sizes of the errors in the later notes, though their warnings about the method hold for the layer too.", "The remaining notes are on the crystal's structure and ground state.", "The gap in r²SCAN+rVV10 is typically 20 to 30% too narrow, by our tests."], "caution": "Some of these results are doubtful; see the notes after them.", "values": {"exfoliation_energy_meV_per_Å2": null, "exfoliation_energy_without_relaxing_the_layer_meV_per_Å2": 60.4, "layer_band_gap_eV": null, "layer_spacing_in_the_crystal_Å": 3.55, "shortest_contact_between_layers_Å": 1.78}, "structure": {"free_layer": {"layer_group_in_its_standard_setting": "p2_1/b11", "cell": {"a": 8.667, "b": 7.361, "gamma": 90.0}, "columns": ["element", "x", "y", "height_Å"], "atoms": [["Mg", 0.0, 0.0, 0.0], ["Mg", 0.5, 0.5, 0.0], ["H", 0.4787, 0.7138, -2.15], ["H", 0.9787, 0.7862, -2.15], ["H", 0.1003, 0.6947, -1.261], ["H", 0.6003, 0.8053, -1.261], ["H", 0.3242, 0.1716, -1.025], ["H", 0.8242, 0.3284, -1.025], ["H", 0.1758, 0.6716, 1.025], ["H", 0.6758, 0.8284, 1.025], ["H", 0.3997, 0.1947, 1.261], ["H", 0.8997, 0.3053, 1.261], ["H", 0.0213, 0.2138, 2.15], ["H", 0.5213, 0.2862, 2.15], ["C", 0.2366, 0.2798, -0.918], ["C", 0.7366, 0.2202, -0.918], ["C", 0.2634, 0.7798, 0.918], ["C", 0.7634, 0.7202, 0.918], ["O", 0.0649, 0.8124, -1.575], ["O", 0.5649, 0.6876, -1.575], ["O", 0.2862, 0.4414, -0.87], ["O", 0.7862, 0.0586, -0.87], ["O", 0.098, 0.2329, -0.839], ["O", 0.598, 0.2671, -0.839], ["O", 0.402, 0.7329, 0.839], ["O", 0.902, 0.7671, 0.839], ["O", 0.2138, 0.9414, 0.87], ["O", 0.7138, 0.5586, 0.87], ["O", 0.4351, 0.3124, 1.575], ["O", 0.9351, 0.1876, 1.575]], "relaxed_in": "r²SCAN+rVV10"}, "bulk_crystal": {"cell": {"a": 7.104, "b": 8.652, "c": 8.446}, "sites": [["Mg", "4a", 0, 0, 0], ["H", "8c", 0.0829, 0.1703, 0.314], ["H", "8c", 0.1409, 0.0054, 0.6218], ["H", "8c", 0.1506, 0.6179, 0.9834], ["C", "8c", 0.0206, 0.2414, 0.7358], ["O", "8c", 0.0191, 0.1032, 0.7826], ["O", "8c", 0.0429, 0.7167, 0.3963], ["O", "8c", 0.2158, 0.5297, 0.032]], "relaxed_in": "r²SCAN+rVV10", "starting_structure": "a calculated one from the Materials Project"}}, "ground_state": {"method": "r²SCAN+rVV10", "program": "dft", "energy_above_hull_meV_per_atom": 76, "magnetic_order": "none"}, "notes_on_the_results": {"notes": ["The state of the free layer is in doubt, since its cell was still changing at our limit on its steps. So the relaxed layer's figures are unreliable, and none is given as a value. Its structure is given as its runs left it.", "The layer changes its shape when it's freed, with atoms moving by up to 2.0 Å.", "Where the edges lie is less sure than the gap, since other valleys may come close.", "In HSE06, by the DFT code, at the same positions and without spin–orbit coupling, the layer's gap is 6.06 eV, direct or nearly so. The crystal's gap in HSE06 is 6.93 eV.", "The lowest empty level lies so near the vacuum's that it may be a diffuse state, which spreads out from the layer's faces. Its depth, and so the gap and the affinity, can depend much on the functional."]}, "run_times": {"this_property": ["r²SCAN+rVV10 single point, 9 runs: from 6 s to 16 s (both of those: 30 atoms, 9 k-points, cell with vacuum) on 16 vCPUs, summing to 1.7 min.", "r²SCAN+rVV10 relaxation in a fixed cell, 12 runs: from 12 s (30 atoms, 9 k-points, cell with vacuum, 6 steps) to 50 s (60 atoms, 36 k-points, 17 steps) on 16 vCPUs, summing to 4.2 min.", "r²SCAN+rVV10 single point with band energies, 2 runs (30 atoms, 9 k-points, cell with vacuum): 14 s (bands at 23 k-points) and 17 s (bands at 54 k-points) on 16 vCPUs (AMD EPYC).", "HSE06 single point with band energies (30 atoms, 4 k-points, bands at 1 k-point, cell with vacuum): 46 s on 32 vCPUs (Intel Xeon).", "HSE06 single point with band energies (60 atoms, 3×3×3 k-mesh, bands at 1 k-point): 18 s on 16 vCPUs (AMD EPYC).", "Together these used 2.2 vCPU-hours."]}}